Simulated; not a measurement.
{"formula": "BaNi(SeO3)2", "space_group": "Pnma", "property": "magnetic ground state among collinear orders", "method": {"name": "r²SCAN+U (U = 2.4 eV on Ni)", "program": "dft", "known_error": "On oxides and halides with a U in our tests, it told rightly whether a magnet has a net moment or is an antiferromagnet in 158 of 184, missed measured ordered moments by 0.3 μB on average, and gave an order to 10 of 11 that really have none. Its competing phases and elements may have used any of our builds. Put on one zero, their energies agreed within 0.13 meV per atom in nine of ten, but about one magnetic run in fifty ended in another state."}, "notes": ["The moments are spins alone, and a site's is that within a sphere whose radius is about 0.4 of its atom's shortest bond.", "A label such as O3 counts that element's sites, in the structure's order.", "In our tests on oxides of divalent Mn or Ni, the gap in r²SCAN with a U was mostly too narrow, by up to 1.8 eV."], "caution": "Some of these results are doubtful; see the notes after them.", "values": {"magnetic_order": "antiferromagnetic", "kind_of_order_is_decided_in_this_method": true, "net_moment_μB_per_formula_unit": 0.0, "site_moments_μB": {"Ni": [1.72, -1.72], "O3": [0.03, -0.03]}, "list_of_orders": [{"order": "the ground state's order (spins opposed in none of the Ni–Ni pairs at 5.46 Å, all at 5.52 Å, all at 5.89 Å and none at 7.23 Å)", "energy_meV_per_magnetic_atom": -8.0}, {"order": "spins opposed in all of the Ni–Ni pairs at 5.46 Å, half at 5.52 Å, half at 5.89 Å and all at 7.23 Å", "energy_meV_per_magnetic_atom": -7.5}, {"order": "spins opposed in all of the Ni–Ni pairs at 5.46 Å, half at 5.52 Å, half at 5.89 Å and none at 7.23 Å", "energy_meV_per_magnetic_atom": -7.5}, {"order": "spins opposed in none of the Ni–Ni pairs at 5.46 Å, all at 5.52 Å, half at 5.89 Å and all at 7.23 Å", "energy_meV_per_magnetic_atom": -5.8}, {"order": "parallel spins", "energy_meV_per_magnetic_atom": 0}]}, "structure": {"cell": {"a": 14.99, "b": 5.458, "c": 7.231}, "sites": [["Ba", "4c", 0.1183, 0.25, 0.0754], ["Ni", "4c", 0.3757, 0.25, 0.2085], ["Se", "4c", 0.016, 0.25, 0.6259], ["Se", "4c", 0.23, 0.25, 0.531], ["O", "4c", 0.3423, 0.25, 0.4873], ["O", "4c", 0.4068, 0.25, 0.9287], ["O", "8d", 0.0259, 0.0103, 0.7781], ["O", "8d", 0.2242, 0.0085, 0.6796]], "relaxed_in": "r²SCAN+U (U = 2.4 eV on Ni)", "starting_structure": "a guess, made by putting other elements into another crystal's structure, and relaxing or resizing it with learned potentials"}, "ground_state": {"method": "r²SCAN+U", "program": "dft", "energy_above_hull_meV_per_atom": 0}, "notes_on_the_results": {"notes": ["By their coarse meshes of k-points, the list's energies can be several meV off.", "Spins are parallel out to 5.46 Å, and opposed in all of the Ni–Ni pairs at 5.52 Å and in all at 5.89 Å. The spins form alternating (100) layers, 3.8 Å apart.", "This is the lowest state found from ten collinear starts. The list's distances and energies, per Ni, are from rougher runs with fewer k-points, on the structure relaxed from parallel spins. With the full k-points, and relaxed only where that promised a gain, this state lies 8.0 meV per Ni below parallel spins. Relaxing this order promised next to no gain, so its structure is the one to which the parallel start relaxed. The list leaves out further states, from −4.3 up."]}}